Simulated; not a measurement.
{"formula": "FeNi2ZnN", "space_group": "P4/mmm", "property": "magnetocrystalline anisotropy and orbital moments", "method": {"name": "r²SCAN with spin–orbit coupling, in the projected form, by second variation, summed by tetrahedra", "program": "dft", "known_error": "On 20 ferromagnetic metals in our tests, given their measured structures and orders, it had the measured easy direction for 16 and the anisotropy constant within a factor of two for 10, but another order can reverse its sign. r²SCAN has no unique form for spins that can tilt. On 60 random magnets with small cells, in the DFT code but with smearing, older PAW data and coarser k-meshes, the spin–orbit part in its multicollinear form, which we trust less, differed from the projected form's by a median of 21%, and had the other sign for 6. In the projected form, second variation came within 10% of self-consistent runs for 56 of the 58 of those that had both."}, "notes": ["The anisotropy is for 0 K, and includes the dipolar energy. We haven't tested the orbital moments against measurements.", "The remaining notes are on the crystal's structure and ground state.", "r²SCAN can give a metal moments that are too large, or that the real one lacks, and can choose the wrong order."], "values": {"anisotropy_constant_MJ_per_m3": 0.97, "anisotropy_energy_meV_per_magnetic_atom": 0.32, "easy_axis": "c", "direction_is_clear_of_the_k_point_error": true, "orbital_moments_μB": {"spins along c": {"Fe": 0.066}, "spins along a": {"Fe": 0.02}}}, "structure": {"cell": {"a": 3.76, "c": 3.751}, "sites": [["Fe", "1a", 0, 0, 0], ["Ni", "2e", 0, 0.5, 0.5], ["Zn", "1c", 0.5, 0.5, 0], ["N", "1b", 0, 0, 0.5]], "relaxed_in": "r²SCAN", "starting_structure": "a calculated one from the Alexandria database"}, "ground_state": {"method": "r²SCAN", "program": "dft", "energy_above_hull_meV_per_atom": 21, "magnetic_order": "antiferromagnetic"}, "notes_on_the_results": {"notes": ["In the calculated order, spins are opposed in 1/3 of the Fe–Fe pairs at 3.76 Å and in 2/3 at 5.31 Å. The real crystal's pattern can be another.", "Spin–orbit coupling is added to the collinear state by second variation. In r²SCAN the spin moments within atomic spheres are Fe ±2.24, Zn ±0.03 μB.", "The easy axis is c. Spins at right angles to it, along a, cost 0.322 meV per magnetic atom more, so K = 0.97 MJ/m³, to within about 0.10 from the k-points and how they are summed.", "In meV per magnetic atom, the energy along a less that along c is made of +0.291 from spin–orbit coupling in second variation with smearing, +0.067 from removing the smearing and −0.036 from the dipolar fields between the atoms (without a sample's shape). Half the change in each element's spin–orbit energy is Fe +0.100, Ni +0.208, Zn −0.027, N −0.004. That splits what two elements cause together equally between them, and would add up to the first part if second order were exact.", "Orbital moments are means over a site's atoms, projected on orthogonalised (Löwdin) atomic orbitals, in second variation, and positive where parallel to the atom's spin.", "The dipolar part is summed over the spin density of the run without spin–orbit coupling. It leaves out each atom's field on itself, taking an atom to be all the points that lie nearest to it. With touching spheres as the atoms, it would be −0.047 meV per magnetic atom, in place of −0.036.", "In its projected form, r²SCAN sees the spin density only along the direction that is being tested, so a tilt of the spins away from that direction has no exchange field.", "The finest k-mesh has 11,664 points. The directions' energies are summed on it by tetrahedra, which have no smearing but converge more slowly with the k-mesh. The density, the spin and orbital moments and the elements' shares have a Gaussian smearing of 0.1 eV. The PAW data and the cutoff, of 561 eV, are the defaults of the DFT code."]}, "run_times": {"this_property": ["r²SCAN single point (10 atoms, 432 k-points, spin-polarised): 52 s on 4 vCPUs (Intel Xeon).", "NumPy and SciPy, dipolar sum over the spin density: 9 s on 4 vCPUs (Intel Xeon).", "r²SCAN single point with force-theorem magnetic anisotropy, continued from the converged state, 2 runs (10 atoms, 432 k-points, spin-polarised): 6.3 min (3,456-point k-mesh for the non-self-consistent bands) and 13 min (11,664-point k-mesh for the non-self-consistent bands) on 4 vCPUs (Intel Xeon).", "Together these used 81 vCPU-minutes."]}}